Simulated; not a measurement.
{"guest": "Ni", "face": "Mo(100)", "about": "Ni in place of Mo, from the face inwards. That bears on whether it gathers at the face of a growing film of Mo, or is buried in it.", "method": "Plane-wave PAW DFT in VASP 6.6.1, with its usual datasets at 450 eV. rev-vdW-DF2 made the structures, from the proposals of the learned potential PET-MAD. RPBE, BEEF-vdW and r²SCAN+rVV10 are single points on those, with all lengths scaled to each one's own lattice. The face is an ideal one, in a small cell with no other defect, and energies are electronic unless they say otherwise. The slab is Mo56, 9.3 Å thick with its lowest 16 atoms held, in a cell of 0.79 nm² by 22.9 Å. Its k-mesh is 3×3 for structures and 4×4 shifted for energies, which are extrapolated from a Gaussian smearing of 0.2 eV, and have a dipole correction. The slab's runs have no spin, and each state was tested for a magnet from one start in rev-vdW-DF2. Against rev-vdW-DF2's, lengths are +0.9% in RPBE, +0.6% in BEEF-vdW, +0.0% in r²SCAN+rVV10. The guest is counted from ferromagnetic solid Ni, and the atom that it replaces from solid Mo.", "search": "One Mo atom was replaced in each of 4 of its planes. At each site, PET-MAD relaxed 32 starts up to 1.5 Å off the site, and DFT the lowest one or two that stayed within 2.4 Å of it and left the other atoms on theirs. Any structure in which whole planes of the film had slid was set aside, even if lower, since these values are for the unfaulted film. The guest may be lower between the atoms, on top of the face, or where a neighbour has filled the site, none of which is sought here, and nor is any barrier.", "known_errors": ["Our check against measurements, mostly quoted ones, had only lone atoms in pure metals, with no halogen and only two on a lattice site. It added the interstitials' zero-point energies. For the deepest H's energy against the enthalpy of solution in the bulk, in 14 cases (H), rev-vdW-DF2 was off by a mean 0.11 eV (24% of their mean size), and by 21% in the changes between them, which met our mark. The first figure is 42% in RPBE, 52% in BEEF-vdW and 23% in r²SCAN+rVV10. For the face's state against the deepest, beside the enthalpy of segregation, in 15 cases (C, S, Si and H), rev-vdW-DF2 was off by a mean 0.29 eV (23% of their mean size), and by 56% in the changes between them, which missed our mark. The first figure is 25% in RPBE, 25% in BEEF-vdW and 30% in r²SCAN+rVV10. Those on a lattice site were off by 0.70 eV (50%) and 0.75 eV (79%), against measurements that we had marked beforehand as weak.", "In random samples, the differences between a case's states and tops moved by a mean 0.01 eV (1% of their mean size) and at most 0.10 eV, in 174 cases, with two more k-points each way in rev-vdW-DF2. Lone atoms' formation energies then moved by a mean 0.01 eV (1% of their mean size) and at most 0.14 eV, in 171 cases. The Bader charges' grid wasn't tested.", "Our DFT code, a second code with its own datasets, differed on the energies between states and tops by a mean 0.02 eV (1% of their mean size) and at most 0.14 eV, in 122 cases, and in r²SCAN+rVV10 by a mean 0.02 eV (1% of their mean size) and at most 0.15 eV, in 122 cases. It didn't repeat the formation energies.", "On lattice sites, a larger slab moved those differences in rev-vdW-DF2 by a mean 0.11 eV (13% of their mean size) and at most 0.53 eV, in 18 cases, and the formation energies by a mean 0.09 eV (5% of their mean size) and at most 0.59 eV, in 20 cases.", "Between the atoms, a larger slab moved those differences in rev-vdW-DF2 by a mean 0.08 eV (4% of their mean size) and at most 0.37 eV, in 9 cases, and the formation energies by a mean 0.05 eV (4% of their mean size) and at most 0.20 eV, in 9 cases.", "With three times the starts, on the same potential, 1 of 119 states and 1 of 15 tops were new or over 0.05 eV lower."], "sites": [{"site_under_the_outermost_atoms_Å": 0.0, "the_guest_lies": "in the site", "formation_energy_eV": {"rev-vdW-DF2": -0.79, "RPBE": -0.78, "BEEF-vdW": -0.78, "r²SCAN+rVV10": -0.58, "range": "0.21 eV, 29% of their mean size", "signs": "agree"}, "energy_over_that_at_4.6_Å_eV": {"rev-vdW-DF2": -1.68, "RPBE": -1.64, "BEEF-vdW": -1.66, "r²SCAN+rVV10": -1.64, "range": "0.04 eV, 2% of their mean size", "signs": "agree"}, "in_rev-vdW-DF2": {"move_off_the_site_Å": 0.3, "height_over_the_clean_face's_outermost_atoms_Å": -0.21, "nearest_neighbours_Å": {"Mo": [2.56, 2.56, 2.56, 2.56, 2.8, 3.09, 3.09, 3.09, 3.09]}, "bader_charge_e": -0.46, "largest_move_of_a_film_atom_Å": 0.27, "it_and_its_neighbours_Å": "Ni 0.00 0.00 -0.21; Mo 0.00 2.25 -1.43; Mo 2.25 0.00 -1.43; Mo -2.25 0.00 -1.43; Mo 0.00 -2.25 -1.43; Mo 0.00 0.00 -3.01; Mo -2.18 -2.18 -0.06; Mo -2.18 2.18 -0.06; Mo 2.18 -2.18 -0.06; Mo 2.18 2.18 -0.06"}}, {"site_under_the_outermost_atoms_Å": 1.4, "the_guest_lies": "in the site", "formation_energy_eV": {"rev-vdW-DF2": 0.51, "RPBE": 0.57, "BEEF-vdW": 0.6, "r²SCAN+rVV10": 0.68, "range": "0.17 eV, 29% of their mean size", "signs": "agree"}, "energy_over_that_at_4.6_Å_eV": {"rev-vdW-DF2": -0.38, "RPBE": -0.29, "BEEF-vdW": -0.29, "r²SCAN+rVV10": -0.39, "range": "0.10 eV, 30% of their mean size", "signs": "agree"}, "in_rev-vdW-DF2": {"move_off_the_site_Å": 0.47, "height_over_the_clean_face's_outermost_atoms_Å": -1.9, "nearest_neighbours_Å": {"Mo": [2.51, 2.51, 2.53, 2.53, 2.54, 2.54, 2.65, 2.65, 2.7]}, "bader_charge_e": -0.5, "largest_move_of_a_film_atom_Å": 0.77, "it_and_its_neighbours_Å": "Ni 0.00 0.00 -1.90; Mo 1.67 0.00 -0.03; Mo -1.68 0.00 -0.04; Mo 2.27 0.00 -3.02; Mo -2.27 0.00 -3.02; Mo 0.00 -2.27 -3.04; Mo 0.00 2.27 -3.04; Mo 0.00 -1.94 -0.09; Mo 0.00 1.94 -0.09; Mo 0.00 0.00 -4.60"}}, {"site_under_the_outermost_atoms_Å": 3.0, "the_guest_lies": "in the site", "formation_energy_eV": {"rev-vdW-DF2": 0.9, "RPBE": 0.86, "BEEF-vdW": 0.88, "r²SCAN+rVV10": 1.11, "range": "0.25 eV, 27% of their mean size", "signs": "agree"}, "energy_over_that_at_4.6_Å_eV": {"rev-vdW-DF2": 0.02, "RPBE": 0.0, "BEEF-vdW": 0.0, "r²SCAN+rVV10": 0.05, "range": "0.05 eV, of values near zero", "signs": "too near zero to tell"}, "in_rev-vdW-DF2": {"move_off_the_site_Å": 0.07, "height_over_the_clean_face's_outermost_atoms_Å": -3.08, "nearest_neighbours_Å": {"Mo": [2.67, 2.7, 2.7, 2.74, 2.74, 2.75, 2.78, 2.78, 2.94, 3.06, 3.07, 3.07, 3.16, 3.16]}, "bader_charge_e": -0.38, "largest_move_of_a_film_atom_Å": 0.22, "it_and_its_neighbours_Å": "Ni 0.00 0.00 -3.08; Mo 2.20 0.00 -4.60; Mo -0.05 2.23 -4.60; Mo -0.05 -2.23 -4.60; Mo 2.18 0.00 -1.43; Mo -2.28 0.00 -4.60; Mo -2.23 0.00 -1.48; Mo -0.04 2.24 -1.43; Mo -0.04 -2.24 -1.44; Mo 0.00 0.00 -0.14; Mo -0.04 0.00 -6.14; Mo 2.15 2.20 -3.07; Mo 2.15 -2.20 -3.07; Mo -2.25 2.21 -3.05; Mo -2.25 -2.21 -3.05"}}, {"site_under_the_outermost_atoms_Å": 4.6, "the_guest_lies": "in the site", "formation_energy_eV": {"rev-vdW-DF2": 0.89, "RPBE": 0.87, "BEEF-vdW": 0.88, "r²SCAN+rVV10": 1.06, "range": "0.19 eV, 21% of their mean size", "signs": "agree"}, "in_rev-vdW-DF2": {"move_off_the_site_Å": 0.05, "height_over_the_clean_face's_outermost_atoms_Å": -4.64, "nearest_neighbours_Å": {"Mo": [2.71, 2.72, 2.72, 2.73, 2.74, 2.75, 2.75, 2.75, 3.09, 3.09, 3.09, 3.11, 3.12, 3.12]}, "bader_charge_e": -0.43, "largest_move_of_a_film_atom_Å": 0.09, "it_and_its_neighbours_Å": "Ni 0.00 0.00 -4.64; Mo 2.21 0.00 -6.20; Mo -0.02 2.23 -6.20; Mo -0.02 -2.23 -6.20; Mo -2.25 0.00 -6.20; Mo 2.22 0.00 -3.05; Mo -0.02 2.24 -3.04; Mo -0.02 -2.24 -3.04; Mo -2.23 0.00 -3.04; Mo -0.02 0.00 -7.73; Mo 2.17 2.19 -4.61; Mo 2.17 -2.20 -4.61; Mo 0.01 0.00 -1.53; Mo -2.21 2.20 -4.61; Mo -2.21 -2.20 -4.61"}}], "doubts": ["Some of these results are doubtful; see the notes after them."], "notes_on_the_results": {"doubts": ["The state at 4.6 Å may be a magnet, as its test with spin gave no usable energy."]}, "run_times": ["rev-vdW-DF2 single points on a crystal at several volumes in VASP, 2 runs (1 atoms): 353 to 356 s each on 16 vCPUs (AMD EPYC).", "RPBE single points on a crystal at several volumes in VASP, 2 runs (1 atoms): 25 to 41 s each on 16 vCPUs (AMD EPYC).", "BEEF-vdW single points on a crystal at several volumes in VASP, 2 runs (1 atoms): 380 to 420 s each on 16 vCPUs (AMD EPYC).", "r²SCAN+rVV10 single points on a crystal at several volumes in VASP, 2 runs (1 atoms): 94 to 106 s each on 16 vCPUs (AMD EPYC).", "a search with the learned potential PET-MAD, 5 runs (56 atoms): 41 to 79 s each on 16 vCPUs (AMD EPYC).", "rev-vdW-DF2 relaxation of a slab in VASP, with the learned potential PET-MAD choosing the steps, 8 runs (56 atoms): 1,499 to 5,935 s each on 16 vCPUs (AMD EPYC, Intel Xeon).", "rev-vdW-DF2 single point on a slab in VASP, with Bader's charges by critic2, 5 runs (56 atoms): 1,008 to 1,481 s each on 16 vCPUs (AMD EPYC).", "RPBE, BEEF-vdW and r²SCAN+rVV10 single points on a slab in VASP, 5 runs (56 atoms): 2,654 to 4,531 s each on 16 vCPUs (AMD EPYC, Intel Xeon).", "rev-vdW-DF2 test for spin in VASP, 5 runs (56 atoms): 3,670 to 18,200 s each on 16 vCPUs (AMD EPYC)."]}